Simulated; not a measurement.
{"material": "Si₀.₆₈₇₅Ge₀.₁₈₇₅Sn₀.₁₂₅/Si₀.₂₅Ge₀.₇₅ on Si₀.₅Ge₀.₅(110)", "family": "junctions of silicon, germanium and tin", "design": {"substrate": "Si0.5Ge0.5", "face": "110", "first": "Si0.6875Ge0.1875Sn0.125", "second": "Si0.25Ge0.75"}, "junction": "Si₀.₆₈₇₅Ge₀.₁₈₇₅Sn₀.₁₂₅/Si₀.₂₅Ge₀.₇₅ on Si₀.₅Ge₀.₅(110)", "substrate": "Si0.5Ge0.5", "face": "110", "method": "VASP. Each layer is strained to the substrate's lattice and relaxed in r²SCAN+rVV10. Its band edges are HSE06's, plus the shift that spin–orbit coupling gives the valence edge in r²SCAN. A superlattice of the two, relaxed in r²SCAN, lines them up. An alloy's conduction edge is the centre of its lowest unfolded valley. Its valence edge comes from the centre of its cell's three top levels, split again by the standard three-band formula, with its parents' calculated splitting under this strain and the cell's own strength of spin–orbit coupling.", "check_against_measurements": {"summary": "Against 19 measured junctions on (001), the barrier for holes missed by 0.10 eV on average, which passed narrowly. Most were measured by only one laboratory each, 17 have pure silicon as one side, and only three differ in tin, by up to 10%. The four barriers for electrons all join silicon to alloys with at most 35% germanium, so those in germanium-rich or tin alloys are unchecked, as are junctions of germanium with its tin alloys, the (110) face and the gaps.", "properties": {"barrier for holes": {"bar": "met", "least_change_taken_as_resolved": "0.2 eV"}, "barrier for electrons": {"bar": "missed, with only four measured junctions against the six needed, though those were 0.05 eV off on average", "least_change_taken_as_resolved": "0.2 eV"}}}, "limits": "The atoms are at rest and the interfaces abrupt. Each layer is taken as coherent and uniform, whether or not it could be grown so. This method's gaps are mostly too small, by up to about 0.3 eV in cubic III–V compounds, 0.5 in cubic II–VI ones and 0.9 in ZnO, so it can close a narrow gap that is really open. Against the centre of the top levels in cells of 256 atoms, in r²SCAN without spin–orbit coupling, an alloy's valence edge was mostly within 0.04 eV, but up to 0.12 too low in alloys of very unlike anions, whose highest, partly localised level lay up to 0.18 above it. The small cell also mixes the valleys, so the conduction edge can lie 0.3 eV above the cell's lowest level, and is then uncertain by about 0.1.", "definition": "A barrier is the step in energy that a carrier meets in passing from the first layer into the second, as the mean of the superlattice's two interfaces. For electrons it is the second layer's conduction edge less the first's, and for holes the first layer's valence edge less the second's.", "barriers_eV": {"HSE06": {"electrons": 0.294, "holes": -0.122}, "HSE06 with spin–orbit coupling": {"electrons": 0.294, "holes": -0.131}}, "alignment_as_calculated": "of type II, with electrons in the first layer and holes in the second, whose edges lie 0.52 eV apart, though its smaller barrier is near enough to zero for the method's error to change the type", "first_layer": {"material": "Si0.6875Ge0.1875Sn0.125", "cell": "one special quasirandom structure of 32 atoms", "unstrained_a_by_Vegards_law_A": 5.61, "mean_strain_in_plane_percent": -1.23, "strain_along_growth_axis_percent": 0.55, "mean_tensile_stress_in_plane_GPa": -2.1, "mean_bond_lengths_A": {"Ge–Ge": 2.405, "Ge–Sn": 2.565, "Si–Ge": 2.411, "Si–Si": 2.357, "Si–Sn": 2.527, "Sn–Sn": 2.683}, "band_gap_eV": {"HSE06": 0.713, "HSE06 with spin–orbit coupling": 0.651}, "HSE06_valleys_above_conduction_edge_eV": {"Δ": [0.18, 0.18, 0.0], "X": [0.22, 0.26, 0.03], "L": [0.86, 0.82, 0.62, 0.61], "Γ": [1.71]}, "splitting_of_top_two_valence_bands_from_its_parents_under_this_strain_eV": 0.086, "small_cells_own_highest_level_above_the_valence_edge_eV": 0.056, "structure_before_relaxing": {"cell_A": [[7.836, 0.0, 0.0], [0.0, 11.082, 0.0], [0.0, 0.0, 7.993]], "symbols": ["Ge", "Si", "Si", "Si", "Si", "Si", "Si", "Sn", "Si", "Ge", "Ge", "Si", "Sn", "Si", "Si", "Si", "Si", "Sn", "Si", "Ge", "Si", "Si", "Si", "Si", "Si", "Sn", "Ge", "Si", "Si", "Ge", "Si", "Si"], "positions_A": [[0.0, 0.0, 0.999], [0.0, 1.385, 2.997], [1.959, 2.77, 2.997], [1.959, 4.156, 0.999], [0.0, 0.0, 4.996], [0.0, 1.385, 6.994], [1.959, 2.77, 6.994], [1.959, 4.156, 4.996], [0.0, 5.541, 0.999], [0.0, 6.926, 2.997], [1.959, 8.312, 2.997], [1.959, 9.697, 0.999], [0.0, 5.541, 4.996], [0.0, 6.926, 6.994], [1.959, 8.312, 6.994], [1.959, 9.697, 4.996], [3.918, 0.0, 0.999], [3.918, 1.385, 2.997], [5.877, 2.77, 2.997], [5.877, 4.156, 0.999], [3.918, 0.0, 4.996], [3.918, 1.385, 6.994], [5.877, 2.77, 6.994], [5.877, 4.156, 4.996], [3.918, 5.541, 0.999], [3.918, 6.926, 2.997], [5.877, 8.312, 2.997], [5.877, 9.697, 0.999], [3.918, 5.541, 4.996], [3.918, 6.926, 6.994], [5.877, 8.312, 6.994], [5.877, 9.697, 4.996]]}, "structure_after_relaxing": {"cell_A": [[7.836, 0.0, 0.0], [0.0, 11.082, 0.0], [0.0, 0.0, 7.978]], "symbols": ["Ge", "Si", "Si", "Si", "Si", "Si", "Si", "Sn", "Si", "Ge", "Ge", "Si", "Sn", "Si", "Si", "Si", "Si", "Sn", "Si", "Ge", "Si", "Si", "Si", "Si", "Si", "Sn", "Ge", "Si", "Si", "Ge", "Si", "Si"], "positions_A": [[-0.026, 0.019, 0.976], [-0.024, 1.374, 2.997], [1.847, 2.753, 2.842], [1.918, 4.132, 0.938], [0.004, 0.045, 5.011], [-0.016, 1.365, 6.975], [1.953, 2.622, 7.106], [2.025, 4.031, 5.015], [0.021, 5.571, 0.937], [-0.008, 7.025, 2.848], [1.914, 8.469, 2.984], [1.966, 9.73, 0.94], [-0.1, 5.669, 5.023], [-0.004, 7.055, 7.113], [1.942, 8.341, 6.999], [1.923, 9.723, 5.053], [3.931, -0.093, 0.866], [3.925, 1.314, 2.963], [5.965, 2.827, 3.005], [5.913, 4.133, 0.956], [3.911, -0.076, 5.118], [3.93, 1.332, 7.013], [5.879, 2.697, 6.975], [5.826, 4.038, 5.031], [3.893, 5.432, 0.898], [3.935, 6.882, 2.987], [5.928, 8.49, 2.965], [5.864, 9.726, 0.938], [4.043, 5.499, 5.1], [3.94, 6.939, 7.002], [5.906, 8.359, 7.019], [5.911, 9.728, 5.052]]}}, "second_layer": {"material": "Si0.25Ge0.75", "cell": "one special quasirandom structure of 32 atoms", "unstrained_a_by_Vegards_law_A": 5.596, "mean_strain_in_plane_percent": -0.98, "strain_along_growth_axis_percent": 0.2, "mean_tensile_stress_in_plane_GPa": -1.6, "mean_bond_lengths_A": {"Ge–Ge": 2.428, "Si–Ge": 2.389, "Si–Si": 2.356}, "band_gap_eV": {"HSE06": 0.885, "HSE06 with spin–orbit coupling": 0.815}, "HSE06_valleys_above_conduction_edge_eV": {"Δ": [0.1, 0.1, 0.0], "X": [0.24, 0.21, 0.07], "L": [0.3, 0.32, 0.16, 0.17], "Γ": [0.91]}, "splitting_of_top_two_valence_bands_from_its_parents_under_this_strain_eV": 0.072, "small_cells_own_highest_level_above_the_valence_edge_eV": -0.013, "structure_before_relaxing": {"cell_A": [[7.836, 0.0, 0.0], [0.0, 11.082, 0.0], [0.0, 0.0, 7.961]], "symbols": ["Ge", "Ge", "Ge", "Ge", "Ge", "Ge", "Ge", "Si", "Si", "Ge", "Ge", "Ge", "Ge", "Ge", "Ge", "Ge", "Ge", "Ge", "Ge", "Ge", "Ge", "Ge", "Si", "Ge", "Si", "Si", "Ge", "Ge", "Si", "Ge", "Si", "Si"], "positions_A": [[0.0, 0.0, 0.995], [0.0, 1.385, 2.985], [1.959, 2.77, 2.985], [1.959, 4.156, 0.995], [0.0, 0.0, 4.976], [0.0, 1.385, 6.966], [1.959, 2.77, 6.966], [1.959, 4.156, 4.976], [0.0, 5.541, 0.995], [0.0, 6.926, 2.985], [1.959, 8.312, 2.985], [1.959, 9.697, 0.995], [0.0, 5.541, 4.976], [0.0, 6.926, 6.966], [1.959, 8.312, 6.966], [1.959, 9.697, 4.976], [3.918, 0.0, 0.995], [3.918, 1.385, 2.985], [5.877, 2.77, 2.985], [5.877, 4.156, 0.995], [3.918, 0.0, 4.976], [3.918, 1.385, 6.966], [5.877, 2.77, 6.966], [5.877, 4.156, 4.976], [3.918, 5.541, 0.995], [3.918, 6.926, 2.985], [5.877, 8.312, 2.985], [5.877, 9.697, 0.995], [3.918, 5.541, 4.976], [3.918, 6.926, 6.966], [5.877, 8.312, 6.966], [5.877, 9.697, 4.976]]}, "structure_after_relaxing": {"cell_A": [[7.836, 0.0, 0.0], [0.0, 11.082, 0.0], [0.0, 0.0, 7.93]], "symbols": ["Ge", "Ge", "Ge", "Ge", "Ge", "Ge", "Ge", "Si", "Si", "Ge", "Ge", "Ge", "Ge", "Ge", "Ge", "Ge", "Ge", "Ge", "Ge", "Ge", "Ge", "Ge", "Si", "Ge", "Si", "Si", "Ge", "Ge", "Si", "Ge", "Si", "Si"], "positions_A": [[-0.005, 0.006, 0.987], [-0.003, 1.387, 2.983], [1.964, 2.811, 3.001], [1.963, 4.209, 0.992], [-0.036, -0.025, 4.962], [-0.025, 1.417, 6.93], [1.968, 2.818, 6.913], [1.99, 4.186, 4.957], [-0.012, 5.551, 0.983], [-0.006, 6.893, 2.954], [1.99, 8.272, 2.97], [1.967, 9.685, 0.991], [0.019, 5.523, 4.963], [-0.029, 6.921, 6.957], [1.963, 8.295, 6.941], [1.962, 9.679, 4.956], [3.924, 0.012, 0.983], [3.923, 1.381, 2.979], [5.875, 2.796, 2.969], [5.872, 4.182, 0.967], [3.954, -0.019, 4.966], [3.945, 1.411, 6.934], [5.87, 2.8, 6.942], [5.846, 4.158, 4.979], [3.929, 5.573, 1.008], [3.924, 6.872, 2.98], [5.846, 8.291, 3.001], [5.87, 9.656, 0.969], [3.901, 5.546, 4.938], [3.945, 6.897, 6.931], [5.871, 8.311, 6.914], [5.873, 9.651, 4.979]]}}, "superlattice_before_relaxing": {"cell_A": [[7.836, 0.0, 0.0], [0.0, 11.082, 0.0], [0.0, 0.0, 31.815]], "symbols": ["Ge", "Si", "Si", "Si", "Si", "Si", "Si", "Sn", "Si", "Ge", "Ge", "Si", "Sn", "Si", "Si", "Si", "Si", "Sn", "Si", "Ge", "Si", "Si", "Si", "Si", "Si", "Sn", "Ge", "Si", "Si", "Ge", "Si", "Si", "Ge", "Si", "Si", "Si", "Si", "Si", "Si", "Sn", "Si", "Ge", "Ge", "Si", "Sn", "Si", "Si", "Si", "Si", "Sn", "Si", "Ge", "Si", "Si", "Si", "Si", "Si", "Sn", "Ge", "Si", "Si", "Ge", "Si", "Si", "Ge", "Ge", "Ge", "Ge", "Ge", "Ge", "Ge", "Si", "Si", "Ge", "Ge", "Ge", "Ge", "Ge", "Ge", "Ge", "Ge", "Ge", "Ge", "Ge", "Ge", "Ge", "Si", "Ge", "Si", "Si", "Ge", "Ge", "Si", "Ge", "Si", "Si", "Ge", "Ge", "Ge", "Ge", "Ge", "Ge", "Ge", "Si", "Si", "Ge", "Ge", "Ge", "Ge", "Ge", "Ge", "Ge", "Ge", "Ge", "Ge", "Ge", "Ge", "Ge", "Si", "Ge", "Si", "Si", "Ge", "Ge", "Si", "Ge", "Si", "Si"], "positions_A": [[7.81, 0.019, 0.976], [7.812, 1.374, 2.997], [1.847, 2.753, 2.842], [1.918, 4.132, 0.938], [0.004, 0.045, 5.011], [7.821, 1.365, 6.975], [1.953, 2.622, 7.106], [2.025, 4.031, 5.015], [0.021, 5.571, 0.937], [7.828, 7.025, 2.848], [1.914, 8.469, 2.984], [1.966, 9.73, 0.94], [7.737, 5.669, 5.023], [7.832, 7.055, 7.113], [1.942, 8.341, 6.999], [1.923, 9.723, 5.053], [3.931, 10.989, 0.866], [3.925, 1.314, 2.963], [5.965, 2.827, 3.005], [5.913, 4.133, 0.956], [3.911, 11.006, 5.118], [3.93, 1.332, 7.013], [5.879, 2.697, 6.975], [5.826, 4.038, 5.031], [3.893, 5.432, 0.898], [3.935, 6.882, 2.987], [5.928, 8.49, 2.965], [5.864, 9.726, 0.938], [4.043, 5.499, 5.1], [3.94, 6.939, 7.002], [5.906, 8.359, 7.019], [5.911, 9.728, 5.052], [7.81, 0.019, 8.953], [7.812, 1.374, 10.975], [1.847, 2.753, 10.82], [1.918, 4.132, 8.916], [0.004, 0.045, 12.989], [7.821, 1.365, 14.953], [1.953, 2.622, 15.083], [2.025, 4.031, 12.992], [0.021, 5.571, 8.915], [7.828, 7.025, 10.825], [1.914, 8.469, 10.962], [1.966, 9.73, 8.917], [7.737, 5.669, 13.001], [7.832, 7.055, 15.091], [1.942, 8.341, 14.977], [1.923, 9.723, 13.031], [3.931, 10.989, 8.844], [3.925, 1.314, 10.941], [5.965, 2.827, 10.982], [5.913, 4.133, 8.933], [3.911, 11.006, 13.096], [3.93, 1.332, 14.991], [5.879, 2.697, 14.953], [5.826, 4.038, 13.009], [3.893, 5.432, 8.876], [3.935, 6.882, 10.965], [5.928, 8.49, 10.942], [5.864, 9.726, 8.916], [4.043, 5.499, 13.078], [3.94, 6.939, 14.979], [5.906, 8.359, 14.997], [5.911, 9.728, 13.03], [7.831, 0.006, 16.942], [7.833, 1.387, 18.938], [1.964, 2.811, 18.957], [1.963, 4.209, 16.947], [7.8, 11.057, 20.917], [7.811, 1.417, 22.886], [1.968, 2.818, 22.868], [1.99, 4.186, 20.912], [7.824, 5.551, 16.938], [7.83, 6.893, 18.909], [1.99, 8.272, 18.925], [1.967, 9.685, 16.947], [0.019, 5.523, 20.918], [7.807, 6.921, 22.912], [1.963, 8.295, 22.897], [1.962, 9.679, 20.911], [3.924, 0.012, 16.939], [3.923, 1.381, 18.935], [5.875, 2.796, 18.925], [5.872, 4.182, 16.922], [3.954, 11.063, 20.921], [3.945, 1.411, 22.89], [5.87, 2.8, 22.897], [5.846, 4.158, 20.935], [3.929, 5.573, 16.964], [3.924, 6.872, 18.935], [5.846, 8.291, 18.957], [5.87, 9.656, 16.924], [3.901, 5.546, 20.893], [3.945, 6.897, 22.886], [5.871, 8.311, 22.869], [5.873, 9.651, 20.935], [7.831, 0.006, 24.872], [7.833, 1.387, 26.868], [1.964, 2.811, 26.886], [1.963, 4.209, 24.877], [7.8, 11.057, 28.847], [7.811, 1.417, 30.816], [1.968, 2.818, 30.798], [1.99, 4.186, 28.842], [7.824, 5.551, 24.868], [7.83, 6.893, 26.839], [1.99, 8.272, 26.855], [1.967, 9.685, 24.877], [0.019, 5.523, 28.848], [7.807, 6.921, 30.842], [1.963, 8.295, 30.827], [1.962, 9.679, 28.841], [3.924, 0.012, 24.869], [3.923, 1.381, 26.865], [5.875, 2.796, 26.855], [5.872, 4.182, 24.852], [3.954, 11.063, 28.851], [3.945, 1.411, 30.82], [5.87, 2.8, 30.827], [5.846, 4.158, 28.865], [3.929, 5.573, 24.894], [3.924, 6.872, 26.865], [5.846, 8.291, 26.887], [5.87, 9.656, 24.854], [3.901, 5.546, 28.823], [3.945, 6.897, 30.816], [5.871, 8.311, 30.799], [5.873, 9.651, 28.865]]}, "superlattice_after_relaxing": {"cell_A": [[7.836, 0.0, 0.0], [0.0, 11.082, 0.0], [0.0, 0.0, 31.815]], "symbols": ["Ge", "Si", "Si", "Si", "Si", "Si", "Si", "Sn", "Si", "Ge", "Ge", "Si", "Sn", "Si", "Si", "Si", "Si", "Sn", "Si", "Ge", "Si", "Si", "Si", "Si", "Si", "Sn", "Ge", "Si", "Si", "Ge", "Si", "Si", "Ge", "Si", "Si", "Si", "Si", "Si", "Si", "Sn", "Si", "Ge", "Ge", "Si", "Sn", "Si", "Si", "Si", "Si", "Sn", "Si", "Ge", "Si", "Si", "Si", "Si", "Si", "Sn", "Ge", "Si", "Si", "Ge", "Si", "Si", "Ge", "Ge", "Ge", "Ge", "Ge", "Ge", "Ge", "Si", "Si", "Ge", "Ge", "Ge", "Ge", "Ge", "Ge", "Ge", "Ge", "Ge", "Ge", "Ge", "Ge", "Ge", "Si", "Ge", "Si", "Si", "Ge", "Ge", "Si", "Ge", "Si", "Si", "Ge", "Ge", "Ge", "Ge", "Ge", "Ge", "Ge", "Si", "Si", "Ge", "Ge", "Ge", "Ge", "Ge", "Ge", "Ge", "Ge", "Ge", "Ge", "Ge", "Ge", "Ge", "Si", "Ge", "Si", "Si", "Ge", "Ge", "Si", "Ge", "Si", "Si"], "positions_A": [[7.81, 0.035, 1.009], [7.806, 1.374, 3.029], [1.852, 2.734, 2.827], [1.913, 4.17, 0.964], [0.005, 0.052, 5.037], [7.82, 1.38, 6.987], [1.952, 2.639, 7.1], [2.026, 4.035, 4.994], [0.008, 5.567, 0.967], [7.819, 7.058, 2.845], [1.914, 8.485, 3.021], [1.955, 9.75, 0.994], [7.735, 5.675, 5.012], [7.831, 7.055, 7.112], [1.94, 8.343, 7.01], [1.922, 9.732, 5.082], [3.928, 10.988, 0.853], [3.931, 1.296, 2.968], [5.959, 2.816, 3.044], [5.914, 4.135, 1.024], [3.908, 11.012, 5.136], [3.928, 1.346, 7.022], [5.877, 2.708, 6.986], [5.821, 4.047, 5.048], [3.9, 5.431, 0.91], [3.94, 6.908, 2.984], [5.923, 8.525, 2.962], [5.871, 9.713, 0.9], [4.041, 5.51, 5.095], [3.937, 6.944, 7.007], [5.905, 8.361, 7.018], [5.91, 9.742, 5.062], [7.811, 0.023, 8.955], [7.815, 1.384, 10.967], [1.848, 2.763, 10.819], [1.92, 4.143, 8.916], [0.007, 0.066, 12.978], [7.818, 1.366, 14.956], [1.967, 2.613, 15.086], [2.017, 4.033, 12.999], [0.02, 5.577, 8.919], [7.83, 7.03, 10.832], [1.915, 8.476, 10.951], [1.968, 9.737, 8.915], [7.734, 5.681, 13.019], [7.83, 7.068, 15.117], [1.955, 8.328, 14.911], [1.919, 9.735, 13.006], [3.931, 10.999, 8.85], [3.926, 1.323, 10.952], [5.968, 2.831, 10.971], [5.912, 4.143, 8.936], [3.914, 11.003, 13.105], [3.939, 1.342, 14.988], [5.871, 2.713, 14.928], [5.834, 4.039, 12.988], [3.893, 5.443, 8.888], [3.934, 6.885, 10.99], [5.928, 8.495, 10.938], [5.862, 9.731, 8.912], [4.046, 5.486, 13.102], [3.952, 6.958, 14.984], [5.903, 8.374, 14.966], [5.921, 9.744, 13.015], [7.831, -0.017, 16.906], [7.841, 1.384, 18.901], [1.96, 2.825, 18.965], [1.969, 4.17, 16.916], [7.799, 11.052, 20.888], [7.809, 1.403, 22.871], [1.967, 2.802, 22.869], [1.988, 4.181, 20.926], [7.838, 5.556, 16.908], [7.838, 6.863, 18.907], [1.992, 8.26, 18.886], [1.986, 9.67, 16.887], [0.021, 5.518, 20.927], [7.808, 6.921, 22.913], [1.965, 8.297, 22.884], [1.964, 9.673, 20.88], [3.931, 0.017, 16.95], [3.921, 1.399, 18.93], [5.883, 2.806, 18.885], [5.874, 4.178, 16.851], [3.958, 11.058, 20.904], [3.947, 1.398, 22.88], [5.871, 2.789, 22.887], [5.851, 4.149, 20.919], [3.925, 5.569, 16.95], [3.919, 6.847, 18.935], [5.849, 8.259, 18.957], [5.859, 9.67, 16.963], [3.902, 5.535, 20.897], [3.946, 6.894, 22.882], [5.871, 8.309, 22.87], [5.875, 9.637, 20.925], [7.829, 0.001, 24.869], [7.829, 1.373, 26.878], [1.962, 2.799, 26.888], [1.961, 4.197, 24.876], [7.799, 11.032, 28.858], [7.814, 1.411, 30.81], [1.95, 2.825, 30.798], [1.992, 4.182, 28.836], [7.824, 5.545, 24.864], [7.827, 6.888, 26.834], [1.99, 8.268, 26.865], [1.966, 9.681, 24.876], [0.018, 5.513, 28.835], [7.81, 6.911, 30.82], [1.949, 8.308, 30.899], [1.969, 9.663, 28.872], [3.925, 0.005, 24.862], [3.923, 1.373, 26.856], [5.872, 2.791, 26.868], [5.874, 4.17, 24.851], [3.952, 11.066, 28.848], [3.934, 1.404, 30.827], [5.879, 2.78, 30.853], [5.836, 4.156, 28.889], [3.929, 5.562, 24.883], [3.923, 6.867, 26.847], [5.842, 8.287, 26.892], [5.87, 9.652, 24.857], [3.895, 5.555, 28.805], [3.93, 6.882, 30.811], [5.874, 8.297, 30.832], [5.862, 9.635, 28.883]]}, "run_times": ["r²SCAN+rVV10 relaxation of a strained layer in VASP, 2 runs (32 atoms): 1,320 to 4,700 s each on 16 vCPUs (AMD EPYC).", "r²SCAN and HSE06 levels of a strained layer in VASP, 2 runs (32 atoms): 1,366 to 2,100 s each on 16 vCPUs (AMD EPYC).", "r²SCAN levels of a strained layer, without and with spin–orbit coupling, in VASP, 2 runs (32 atoms): 485 to 848 s each on 16 vCPUs (AMD EPYC, Intel Xeon).", "r²SCAN relaxation of the superlattice in VASP (128 atoms): 1,291 s on 60 vCPUs (AMD EPYC)."]}